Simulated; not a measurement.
{"formula": "Y8CoIn3", "space_group": "P6_3mc", "property": "magnetic moments under pressure", "method": {"name": "r²SCAN, from cells of slightly less and more volume with the shape and atoms relaxed, at 0 K", "program": "dft", "known_error": "In our tests of r²SCAN on three strongly magnetic metals, the net moment's fall with pressure was within 12% of the measured one in two of them, but three times too small in YFe₂, and in 29 crystals whose d ln m/d ln V was 1 or more, another meta-GGA found no magnetic order in half, and typically differed by a factor of two in the rest."}, "notes": ["The remaining notes are on the crystal's structure and ground state.", "r²SCAN can give a metal moments that are too large, or that the real one lacks, and can choose the wrong order."], "structure": {"cell": {"a": 10.382, "c": 7.076}, "sites": [["Y", "2a", 0, 0, 0], ["Y", "2b", "1/3", "2/3", 0.0982], ["Y", "6c", 0.177, 0.823, 0.7787], ["Y", "6c", 0.4647, 0.5353, 0.4868], ["Co", "2b", "1/3", "2/3", 0.7117], ["In", "6c", 0.1636, 0.8364, 0.2383]], "relaxed_in": "r²SCAN", "starting_structure": "a calculated one from the Materials Project"}, "values": {"log_moment_slope_with_log_volume": 2.51, "hydrostatic_bulk_modulus_GPa": 53.6}, "ground_state": {"method": "r²SCAN", "program": "dft", "energy_above_hull_meV_per_atom": 0, "magnetic_order": "antiferromagnetic"}, "notes_on_the_results": {"notes": ["With 2% less and more volume (steps of 0.02 in ln V), and the shape and atoms relaxed, in the same magnetic order, the pressure changes by +1.11 and −1.03 GPa, which is a bulk modulus of 53.6 GPa. Each 1% of volume changes a by 0.25% and c by 0.49%.", "The integral of the spin density's size, which is 0.22 μB per atom, changes by −5.14% when squeezed and by +4.90% when stretched, so d ln m/d ln V is 2.51."]}, "run_times": {"this_property": ["r²SCAN relaxation in a fixed cell, 5 runs (48 atoms, 100 k-points, spin-polarised): from 9.4 min (2 steps) to 13 min (4 steps) on 16 vCPUs (AMD EPYC), summing to 56 min."]}}